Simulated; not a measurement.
{"formula": "CdIn2S4", "space_group": "Fd-3m", "property": "relaxed structure and ground state", "method": {"name": "LDA", "program": "dft", "in_general": "The crystal is relaxed with density functional theory in a plane-wave PAW code, using LDA, the local density approximation, with spin. DFT starts from a learned potential's guess (PET-MAD or PET-OMat) where that lies near the starting structure, and from the starting structure too where the guess goes far. A few collinear magnetic orders are tried wherever a moment survives, and the relaxation keeps the starting symmetry unless such an order lowers it. All this is at 0 K, for perfectly ordered crystals, without zero-point energy, spin–orbit coupling, a Hubbard U or long-range dispersion forces.", "caveats": ["Its PAW files were made for PBE, and in tests two programs' LDA formation energies typically differed by 0.01 eV per atom, and by 0.02 in oxides.", "It is calculated as a normal spinel, with all the Cd on the tetrahedral sites. Real samples can be partly inverted."]}, "structure": {"origin_choice": 2, "cell": {"a": 10.746}, "sites": [["Cd", "8a", 0.125, 0.125, 0.125], ["In", "16d", 0.5, 0.5, 0.5], ["S", "32e", 0.259, 0.259, 0.259]], "relaxed_in": "LDA", "starting_structure": "a measured one from the Crystallography Open Database", "before_relaxation": {"space_group": "Fd-3m", "origin_choice": 2, "cell": {"a": 10.797}, "sites": [["Cd", "8a", 0.125, 0.125, 0.125], ["In", "16d", 0.5, 0.5, 0.5], ["S", "32e", 0.261, 0.261, 0.261]]}}, "values": {"volume_Å3_per_atom": 22.16, "density_g_per_cm3": 5.03, "formation_energy_eV_per_atom": -0.648, "band_gap_eV": 1.18, "least_direct_gap_eV": 1.33, "magnetic_order": "none"}, "measured": ["Measured at an unlisted temperature: a = 10.797 Å (Hahn and Klingler, Zeitschrift für anorganische und allgemeine Chemie, 1950; COD 9012323). The relaxed volume is 1.4% smaller. In the measured cell, the relaxed fractional coordinates put every atom within 0.04 Å of its measured place."], "notes_on_the_results": {"notes": ["Relaxed CdIn₂S₄: space group Fd-3m, 14 atoms in the primitive cell, 22.16 Å³ per atom, 5.03 g/cm³", "Neighbours: Cd has 4 S at 2.49 Å [CdS₄ tetrahedron]. In has 6 S at 2.59 Å [InS₆ octahedron, angles 86 to 94°]. S has 1 Cd at 2.49 Å and 3 In at 2.59 Å. The shortest In–In distance is 3.80 Å.", "Formation energy: −0.648 eV per atom, from hcp Cd (space group P6_3/mmc), tetragonal In (space group I4/mmm) and orthorhombic S₈ (space group Fddd).", "Magnetism: no moments survive from a start with parallel spins.", "Band gap (LDA): 1.18 eV, indirect, from a point near k = (0.59, 0.59, 0) to Γ. The least direct gap is 1.33 eV, at Γ. Here k is in the reciprocal axes of the conventional cell."]}, "run_times": {"this_calculation": ["LDA single point, 2 runs (14 atoms): 3 s (5×5×5 k-mesh) and 7 s (3×3×3 k-mesh, spin-polarised) on 4 vCPUs.", "LDA relaxation (14 atoms, 3×3×3 k-mesh, 4 steps): 5 s on 4 vCPUs (AMD EPYC).", "LDA single point with band energies, 3 runs (14 atoms, 3×3×3 k-mesh): from 3 s (bands at 9 k-points) to 8 s (bands at 21 k-points) on 4 vCPUs, summing to 14 s.", "Together these used 1.9 vCPU-minutes."]}}